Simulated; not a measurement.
{"formula": "CoMnTe2", "space_group": "P-4m2", "property": "magnetocrystalline anisotropy and orbital moments", "method": {"name": "r²SCAN with spin–orbit coupling, in the projected form, by second variation, summed by tetrahedra, without the spins' canting", "program": "dft", "known_error": "On 20 ferromagnetic metals in our tests, given their measured structures and orders, it had the measured easy direction for 16 and the anisotropy constant within a factor of two for 10, but another order can reverse its sign. r²SCAN has no unique form for spins that can tilt. On 60 random magnets with small cells, in the DFT code but with smearing, older PAW data and coarser k-meshes, the spin–orbit part in its multicollinear form, which we trust less, differed from the projected form's by a median of 21%, and had the other sign for 6."}, "notes": ["The anisotropy is for 0 K, and includes the dipolar energy. We haven't tested the orbital moments against measurements.", "The remaining notes are on the crystal's structure and ground state.", "r²SCAN+rVV10 can give a metal moments that are too large, or that the real one lacks, and can choose the wrong order.", "r²SCAN puts the magnetic metals Cr, Fe and Co too low in energy beside many of their compounds, so this crystal's energy above the hull may be too high."], "caution": "The crystal's structure or ground state is in some doubt; see the notes after the results.", "values": {"anisotropy_constant_MJ_per_m3": 4.96, "anisotropy_energy_meV_per_magnetic_atom": 1.6, "easy_axis": "[0 1 −0.61]", "hard_axis": "a", "direction_is_clear_of_the_k_point_error": true, "orbital_moments_μB": {"spins along [0 1 −0.61]": {"Co": 0.092, "Mn": 0.051, "Te": 0.007}, "spins along [032]": {"Co": 0.128, "Mn": 0.043, "Te": 0.015}}}, "structure": {"cell": {"a": 4.018, "c": 6.288}, "sites": [["Co", "1a", 0, 0, 0], ["Mn", "1b", 0.5, 0.5, 0], ["Te", "2g", 0, 0.5, 0.2718]], "relaxed_in": "r²SCAN+rVV10", "starting_structure": "a calculated one from the Alexandria database"}, "ground_state": {"method": "r²SCAN+rVV10", "program": "dft", "energy_above_hull_meV_per_atom": 117, "magnetic_order": "antiferromagnetic"}, "notes_on_the_results": {"notes": ["In the calculated order, spins are opposed in half of the Co–Mn pairs at 2.84 Å and in half of the Co–Co pairs at 4.02 Å. The real crystal's pattern can be another.", "Spin–orbit coupling is added to the collinear state by second variation. In r²SCAN the spin moments within atomic spheres are Co ±1.99, Mn ±3.88, Te ±0.05 μB. The magnetic atoms are taken to be those of Co and Mn.", "The easiest direction is [0 1 −0.61]. Spins along [032] cost 1.57 meV per magnetic atom more, and along a, the hardest, 1.64. The barrier between the first two is K = 4.96 MJ/m³, to within about 0.13 from the k-points and how they are summed. The order has less symmetry than the crystal, and this is for the domain whose spins are reversed by the shortest step along b and kept by that along a.", "In meV per magnetic atom, the energy along [032] less that along [0 1 −0.61] is made of +1.59 from spin–orbit coupling in second variation with smearing, −0.02 from removing the smearing and +0.00 from the dipolar fields between the atoms (without a sample's shape). Half the change in each element's spin–orbit energy is Co −0.44, Mn −0.01, Te +1.97. That splits what two elements cause together equally between them, and would add up to the first part if second order were exact.", "Orbital moments are means over a site's atoms, projected on orthogonalised (Löwdin) atomic orbitals, in second variation, and positive where parallel to the atom's spin.", "The dipolar part is summed over the spin density of the run without spin–orbit coupling. It leaves out each atom's field on itself, taking an atom to be all the points that lie nearest to it.", "In its projected form, r²SCAN sees the spin density only along the direction that is being tested, so a tilt of the spins away from that direction has no exchange field. Symmetry lets the spins cant when they lie along some of these directions. The projected form leaves out the energy of that canting, which can exceed the whole anisotropy, and reverse its sign.", "The finest k-mesh has 1,600 points. The directions' energies are summed on it by tetrahedra, which have no smearing but converge more slowly with the k-mesh. The density, the spin and orbital moments and the elements' shares have a Gaussian smearing of 0.1 eV. The PAW data and the cutoff, of 561 eV, are the defaults of the DFT code.", "The remaining notes are on the crystal's structure and ground state.", "In its magnetic order, a distortion strains the crystal by up to 2.5% and shifts atoms by up to 0.08 Å, which is averaged out in the structure that is given."]}, "run_times": {"this_property": ["r²SCAN single point (8 atoms, 200 k-points, spin-polarised): 45 s on 8 vCPUs (Intel Xeon).", "NumPy and SciPy, dipolar sum over the spin density: 3 s on 8 vCPUs (Intel Xeon).", "r²SCAN single point with force-theorem magnetic anisotropy, continued from the converged state (8 atoms, 200 k-points, 1,600-point k-mesh for the non-self-consistent bands, spin-polarised): 5.2 min on 8 vCPUs (Intel Xeon).", "Together these used 48 vCPU-minutes."]}}